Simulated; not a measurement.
{"material": "amorphous Zr₉₂Hf₈ oxide", "family": "amorphous high-κ oxides", "design": {"base": "Zr", "second": "Hf", "second_percent": 8, "third": null, "third_percent": 0, "fourth": null, "fourth_percent": 0, "nitrogen": 0}, "nominal_atomic_percent": {"Hf": 2.67, "O": 66.67, "Zr": 30.67}, "method": "One cell of this glass, which learned potentials quenched from the melt and DFT then relaxed. One cell's values scatter about the glass's. Springs kept the hot anions from pairing. So fast a quench leaves more disorder than a real glass has, and the composition may really crystallise or unmix. VASP then calculated the cells in r²SCAN+rVV10 at one k-point, without spin. A cell counts as relaxed if no force is over 0.15 eV/Å. A learned potential proposes how the ions follow a strain or a field, and directions in which it slides are pinned. That can leave one cell's modulus a fifth too high. The moduli are Voigt's averages, an upper bound. Neighbours are counted within 1.32 times the cation's usual distance to its three nearest anions, and their means are over the cations. The mean bond length averages each kind of bond's median. The formation energy is from the elements' crystals and molecules, whose runs had their own cutoff and k-meshes, with no correction. The electrons' responses are plain r²SCAN's. The spectrum is of independent electrons on a finer mesh, with the empty bands raised by HSE06's shift. Tauc's line is fitted where α is 30,000 to 200,000 per cm, and no gap is given where it ends well below the cells' lowest transitions. The index is at 633 nm, from ε∞ in a finite field, with that spectrum's dispersion.", "check_against_measurements": {"summary": "Against measurements on dense films and bulk glasses of oxides and oxynitrides, this method's mean error, and its root-mean-square error in a change, were: density 1% low and 5% (45 cases); Young's modulus 18% low and 21% (29 cases); index 1% high and 3% (34 cases); dielectric constant κ 3% low and 37% (76 cases); Tauc gap 13% low and 23% (31 cases, and 1 with no value). Over amorphous materials of all sorts, they were 1% high and 2% for 50 bond lengths, and 1% high and 13% for 53 coordination numbers. No formation energy or thermal conductivity was compared.", "properties": {"density": {"bar": "met", "least_change_taken_as_resolved": "12%"}, "Young's modulus": {"bar": "missed, with an error in a change of 21% (23% among films), against a bar of 11% and 64% for predicting no change", "least_change_taken_as_resolved": "26%"}, "refractive index": {"bar": "missed, with an error in a change of 4.1% among films, against a bar of 3.5% and 19% for predicting no change", "least_change_taken_as_resolved": "7%"}, "dielectric constant κ": {"bar": "missed, with an error in a change of 37% (45% among films), against a bar of 15% and 90% for predicting no change", "least_change_taken_as_resolved": "57%"}, "Tauc gap": {"bar": "missed, with an error in a change of 23%, against a bar of 9% and 39% for predicting no change", "least_change_taken_as_resolved": "26%"}, "mean bond length": {"bar": "missed, with an error in a change of 2.7% among films, against a bar of 2% and 22% for predicting no change", "least_change_taken_as_resolved": "4%"}, "mean coordination number": {"bar": "missed, with an error in a change of 13% (15% among films), against a bar of 10% and 69% for predicting no change", "least_change_taken_as_resolved": "17%"}}}, "known_limit": "In the comparison with measurements, five of nine films with much La or Zr had a calculated κ of 1.6 to 1.8 times the measured one, though two of LaLuO₃ had a third too little. So a rise in κ that comes from adding either may not be real.", "atoms_in_the_cell": {"Hf": 2, "O": 66, "Zr": 31}, "density_g_per_cm3": 5.745, "youngs_modulus_gpa": 146.052, "mean_coordination": 6.545, "mean_bond_length_angstrom": 2.138, "formation_energy_ev_per_atom": -3.653, "static_dielectric_constant": 23.816, "refractive_index": 2.195, "tauc_gap_ev": 4.964, "bulk_modulus_gpa": 121.798, "shear_modulus_gpa": 56.167, "electronic_dielectric_constant": 4.652, "hse06_gap_between_levels_at_gamma_ev": 4.831, "failures": [], "structure_from_the_learned_potential": {"cubic_cell_side_angstrom": 10.705, "positions_angstrom": {"Hf": [[6.124, 7.324, 2.939], [7.292, 1.653, 4.984]], "O": [[7.024, 2.61, 6.79], [2.352, 8.638, 2.223], [6.824, 10.393, 0.44], [5.665, 4.008, 0.028], [7.894, 3.494, 9.378], [3.971, 7.29, 3.75], [3.123, 0.179, 8.15], [5.316, 1.826, 1.187], [3.447, 0.292, 2.605], [9.674, 10.493, 3.569], [1.25, 3.447, 1.447], [2.458, 5.552, 7.278], [5.165, 8.419, 1.422], [3.074, 7.748, 10.376], [1.353, 10.606, 0.403], [0.14, 5.221, 9.0], [4.226, 10.223, 10.594], [0.405, 3.054, 7.241], [6.86, 0.677, 3.126], [9.799, 9.44, 0.956], [9.918, 5.075, 1.783], [5.613, 9.599, 8.138], [6.44, 3.451, 4.013], [2.877, 5.096, 10.093], [6.873, 10.578, 6.1], [3.72, 2.663, 7.506], [5.135, 1.691, 5.482], [8.368, 0.689, 8.662], [9.191, 1.138, 6.146], [4.514, 7.26, 6.808], [8.112, 6.747, 10.587], [9.212, 6.092, 4.465], [7.735, 8.475, 2.346], [5.573, 1.74, 9.125], [9.134, 4.354, 6.572], [10.412, 9.249, 6.135], [0.866, 3.116, 4.404], [10.517, 1.967, 9.335], [7.501, 5.898, 2.47], [0.816, 1.159, 2.539], [8.97, 2.466, 3.998], [6.35, 5.142, 6.057], [9.339, 8.998, 8.91], [3.679, 4.524, 4.794], [2.296, 8.278, 8.123], [1.22, 5.722, 4.943], [1.9, 5.839, 2.013], [3.515, 3.103, 2.526], [1.46, 10.217, 4.323], [2.016, 8.056, 5.332], [3.888, 9.867, 5.941], [7.716, 8.223, 6.791], [8.836, 1.184, 0.686], [0.006, 6.97, 0.165], [5.491, 7.056, 9.606], [5.387, 9.38, 3.837], [4.934, 5.715, 2.029], [7.994, 6.012, 8.22], [2.589, 2.218, 10.053], [7.498, 3.312, 1.59], [0.792, 10.442, 8.554], [1.362, 0.973, 6.305], [10.166, 6.787, 6.933], [5.033, 4.847, 8.322], [10.551, 7.952, 3.009], [6.619, 7.295, 4.838]], "Zr": [[6.757, 5.412, 9.634], [5.827, 8.75, 5.993], [9.61, 6.975, 9.074], [1.533, 1.729, 8.237], [9.919, 0.092, 9.976], [5.755, 9.053, 10.055], [3.412, 7.037, 1.53], [8.362, 10.446, 2.119], [5.139, 3.656, 6.081], [8.713, 9.955, 7.106], [1.779, 9.716, 6.648], [7.085, 2.043, 10.619], [4.214, 3.324, 9.439], [5.485, 3.712, 2.212], [4.952, 0.789, 7.349], [8.958, 2.683, 7.759], [2.498, 9.629, 9.709], [5.292, 10.614, 1.988], [3.236, 6.387, 5.513], [8.593, 4.195, 3.026], [0.105, 1.274, 4.628], [0.914, 5.066, 0.263], [2.02, 4.244, 3.372], [9.187, 7.057, 1.676], [0.679, 9.799, 2.307], [7.988, 6.155, 6.145], [3.309, 9.349, 3.981], [3.588, 6.58, 8.676], [2.341, 1.726, 1.383], [0.455, 4.965, 6.864], [10.7, 7.492, 4.937]]}}, "structure_relaxed_by_dft": {"cubic_cell_side_angstrom": 10.702, "positions_angstrom": {"Hf": [[6.146, 7.329, 2.948], [7.271, 1.666, 4.979]], "O": [[7.017, 2.649, 6.786], [2.36, 8.61, 2.254], [6.844, 10.39, 0.457], [5.64, 4.01, 0.041], [7.89, 3.503, 9.382], [4.012, 7.297, 3.767], [3.127, 0.161, 8.144], [5.354, 1.807, 1.197], [3.432, 0.273, 2.564], [9.677, 10.443, 3.604], [1.243, 3.451, 1.444], [2.455, 5.559, 7.258], [5.178, 8.392, 1.405], [2.992, 7.697, 10.391], [1.359, 10.584, 0.422], [0.11, 5.216, 8.979], [4.27, 10.148, 10.557], [0.407, 3.058, 7.228], [6.856, 0.67, 3.151], [9.795, 9.438, 0.968], [9.925, 5.089, 1.758], [5.639, 9.592, 8.144], [6.454, 3.433, 4.004], [2.856, 5.041, 10.036], [6.854, 10.594, 6.113], [3.663, 2.659, 7.545], [5.117, 1.719, 5.516], [8.356, 0.709, 8.679], [9.167, 1.159, 6.146], [4.531, 7.251, 6.807], [8.057, 6.804, 10.566], [9.242, 6.077, 4.488], [7.732, 8.501, 2.337], [5.565, 1.743, 9.127], [9.128, 4.369, 6.581], [10.406, 9.259, 6.142], [0.832, 3.129, 4.379], [10.523, 1.969, 9.331], [7.544, 5.93, 2.491], [0.774, 1.145, 2.539], [8.954, 2.436, 3.969], [6.322, 5.183, 5.972], [9.318, 9.019, 8.925], [3.669, 4.506, 4.805], [2.336, 8.28, 8.111], [1.238, 5.727, 4.912], [1.92, 5.825, 1.98], [3.504, 3.086, 2.505], [1.47, 10.232, 4.325], [2.024, 8.058, 5.33], [3.894, 9.859, 5.944], [7.714, 8.232, 6.834], [8.844, 1.187, 0.694], [10.678, 6.971, 0.128], [5.442, 7.026, 9.618], [5.378, 9.399, 3.81], [4.958, 5.708, 2.068], [7.968, 6.009, 8.208], [2.598, 2.164, 10.068], [7.506, 3.332, 1.577], [0.805, 10.428, 8.565], [1.356, 0.977, 6.302], [10.168, 6.799, 6.931], [5.068, 4.805, 8.292], [10.555, 7.929, 2.993], [6.682, 7.365, 4.835]], "Zr": [[6.75, 5.398, 9.638], [5.822, 8.755, 6.013], [9.584, 6.986, 9.041], [1.553, 1.733, 8.223], [9.932, 0.094, 9.984], [5.839, 9.007, 10.045], [3.435, 7.039, 1.543], [8.37, 10.469, 2.142], [5.133, 3.678, 6.141], [8.702, 9.975, 7.113], [1.779, 9.722, 6.65], [7.09, 2.034, 10.614], [4.185, 3.331, 9.459], [5.477, 3.69, 2.228], [4.954, 0.786, 7.374], [8.96, 2.699, 7.762], [2.514, 9.608, 9.717], [5.293, 10.585, 1.973], [3.249, 6.387, 5.493], [8.613, 4.192, 3.008], [0.093, 1.273, 4.623], [0.884, 5.063, 0.248], [2.019, 4.254, 3.368], [9.173, 7.092, 1.652], [0.687, 9.778, 2.317], [7.976, 6.166, 6.134], [3.312, 9.361, 3.989], [3.568, 6.572, 8.667], [2.3, 1.717, 1.385], [0.454, 4.964, 6.846], [10.7, 7.502, 4.931]]}}, "run_times": ["melt and quench on the learned potential PET-MAD-S 1.6 (with VASP's single points, to correct its pressure), 6 runs (99 to 102 atoms): 4,751 to 11,082 s each on 4 vCPUs (AMD EPYC).", "r²SCAN+rVV10 relaxation in VASP, 6 runs (99 to 102 atoms): 320 to 916 s each on 16 vCPUs (AMD EPYC).", "r²SCAN response to a field in VASP, 4 runs (99 to 102 atoms): 1,054 to 2,153 s each on 16 vCPUs (AMD EPYC, Intel Xeon).", "r²SCAN+rVV10 force constants in VASP, 4 runs (99 to 102 atoms): 506 to 771 s each on 16 vCPUs (AMD EPYC).", "r²SCAN+rVV10 elastic constants in VASP, with no result: 1,333 s on 16 vCPUs (Intel Xeon).", "HSE06 levels in VASP, 4 runs (99 to 102 atoms): 267 to 360 s each on 16 vCPUs (AMD EPYC, Intel Xeon).", "r²SCAN optical spectrum in VASP, 4 runs (99 to 102 atoms): 689 to 973 s each on 16 vCPUs (AMD EPYC, Intel Xeon).", "r²SCAN+rVV10 elastic constants in VASP, 5 runs (99 to 102 atoms): 815 to 4,651 s each on 16 vCPUs (AMD EPYC)."]}